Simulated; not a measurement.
{"formula": "MoPd6Cu", "space_group": "P4/mmm", "property": "relaxed structure and formation energy", "method": {"name": "r²SCAN", "program": "dft", "known_error": "On alloys and other crystals with few anions or none in our tests, it missed measured formation enthalpies by 0.05 eV per atom and volumes by 1.5% on average. Its competing phases and elements may have used any of our builds. Put on one zero, their energies agreed within 0.13 meV per atom in nine of ten, but about one magnetic run in fifty ended in another state."}, "notes": ["A learned potential took the relaxation's first steps, and DFT finished it. No distortion of lower symmetry was looked for, except any that an order of spins or orbitals brings, so the crystal may be unstable against one.", "The hull is built from a list of measured and predicted phases of these elements, in the same method. Most of those were relaxed by a learned potential and then loosely by DFT, which in a few left the potential's cell as it was.", "In our tests the cohesive energies of 22 transition metals missed by 0.4 eV per atom on average, and a compound carries its elements' errors in proportion.", "The states at the Fermi level are averaged over about 0.1 eV.", "A label such as Pd1 counts that element's sites, in the structure's order.", "The formation energy is relative to bcc Mo, fcc Pd (ferromagnetic in r²SCAN, unlike the real metal; the moments lower that metal by about 10 meV per Pd atom) and fcc Cu.", "Our list of phases has no other structure of this formula, so none was compared."], "values": {"formation_energy_eV_per_atom": -0.095, "energy_above_hull_meV_per_atom": 2, "cohesive_energy_eV_per_atom": 4.36, "band_gap_eV": 0.0, "states_at_fermi_level_per_eV_per_atom": 0.54, "unenhanced_sommerfeld_coefficient_mJ_per_K2_per_mol_of_atoms": 1.26, "density_g_per_cm3": 11.42, "volume_Å3_per_atom": 14.5, "magnetic_order": "none", "dimensions_of_bonding": 3, "is_polar": false, "nearest_neighbours_Å": {"Mo–Pd": 2.71, "Pd–Pd": 2.71, "Pd–Cu": 2.75}, "neighbours": {"Mo": "12 Pd (8 at 2.71 and 4 at 2.75 Å) [cuboctahedron]", "Pd1": "8 Pd at 2.73 Å, 2 Mo at 2.75 Å and 2 Cu at 2.75 Å [cuboctahedron]", "Pd2": "2 Mo at 2.71 Å, 8 Pd (2 at 2.71, 4 at 2.73 and 2 at 2.79 Å) and 2 Cu at 2.75 Å [cuboctahedron]", "Cu": "12 Pd at 2.75 Å [cuboctahedron]"}, "shortest_distances_of_other_pairs_Å": {"Mo–Mo": 3.83, "Cu–Cu": 3.83, "Mo–Cu": 3.89}, "lowest_mixture_of_other_formulas": [{"formula": "MoPd8", "space_group": "I4/mmm", "share_of_atoms": 0.562, "formation_energy_eV_per_atom": -0.092, "structure_is_from": "Alexandria"}, {"formula": "PdCu", "space_group": "Pm-3m", "share_of_atoms": 0.25, "formation_energy_eV_per_atom": -0.124, "structure_is_from": "the Materials Project"}, {"formula": "MoPd2", "space_group": "Immm", "share_of_atoms": 0.188, "formation_energy_eV_per_atom": -0.079, "structure_is_from": "the Materials Project"}], "energy_above_that_mixture_meV_per_atom": 2}, "structure": {"cell": {"a": 5.504, "c": 3.83}, "sites": [["Mo", "1a", 0, 0, 0], ["Pd", "2f", 0, 0.5, 0], ["Pd", "4k", 0.2466, 0.2466, 0.5], ["Cu", "1c", 0.5, 0.5, 0]], "relaxed_in": "r²SCAN", "before_relaxation": {"source": "a guess, made by putting other elements into another crystal's structure, and relaxing or resizing it with learned potentials", "space_group": "P4/mmm", "cell": {"a": 5.487, "c": 3.859}, "sites": [["Mo", "1a", 0, 0, 0], ["Pd", "2f", 0, 0.5, 0], ["Pd", "4k", 0.2489, 0.2489, 0.5], ["Cu", "1c", 0.5, 0.5, 0]]}}, "notes_on_the_results": {"notes": ["The relaxed crystal is itself among the listed phases, one built by analogy with a form of TiPd₆Cu.", "No lower state came from starting with parallel or opposed spins."]}, "run_times": {"relaxation_and_ground_state": ["The learned potential PET-MAD, first guess at the structure, which DFT may not use (8 atoms): 13 s on 4 vCPUs (AMD EPYC).", "r²SCAN single point, 11 runs: from 7 s (8 atoms, 72 k-points, spin-polarised) to 39 s (16 atoms, 160 k-points, spin-polarised, light settings) on 4 vCPUs (AMD EPYC), summing to 3.2 min.", "r²SCAN single point (16 atoms, 160 k-points, spin-polarised, light settings): 14 s on 16 vCPUs (AMD EPYC).", "r²SCAN relaxation (8 atoms, 320 k-points, 5 steps): 15 s on 4 vCPUs (AMD EPYC).", "r²SCAN single point with band energies (8 atoms, 350 k-points, bands at 194 k-points): 23 s on 4 vCPUs (AMD EPYC).", "Together these used 20 vCPU-minutes."]}}